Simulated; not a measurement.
{"material": "Sr₀.₅Pb₀.₅TiO₃/NaNbO₃ on KTa₀.₅Nb₀.₅O₃(001)", "family": "junctions of perovskite oxides", "design": {"substrate": "KTa0.5Nb0.5O3", "face": "001", "first": "Sr0.5Pb0.5TiO3", "second": "NaNbO3"}, "junction": "Sr₀.₅Pb₀.₅TiO₃/NaNbO₃ on KTa₀.₅Nb₀.₅O₃(001)", "structure": "perovskite", "substrate": "KTa₀.₅Nb₀.₅O₃", "face": "(001)", "method": {"program": "dft", "version": "0.2.0 for most permittivities and relaxations of superlattices", "settings": "PAW at 520 eV. Each layer is relaxed in r²SCAN as a strained bulk crystal. Its band edges are those of a dielectric-dependent hybrid, which is PBE0 with its share of exact exchange set once to the inverse of the layer's electronic permittivity in r²SCAN. r²SCAN adds the shifts from a finer k-mesh and from spin–orbit coupling. The potentials at the atoms of an r²SCAN superlattice line up the two layers, whose middles are held while the interfaces relax, and the barriers are the mean of its two interfaces'."}, "check_against_measurements": {"summary": "The barrier for holes was compared with five measured junctions (Schafranek et al., 2011; Treske et al., 2015; Baniecki et al., 2017; Kim et al., 2019; Hoffmann et al., 2026), which are too few for a verdict. Two of the five are photoemission values that their authors think 0.3 and 0.4 eV too small, and two more junctions were left out since laboratories disagree. Its mean error was 0.58 eV in a value, more than the measured values' mean size of 0.34 eV, and 0.43 eV in a change between two junctions, which beats predicting no change (0.73 eV) only through one of the five. Two barriers calculated as 1.1 eV were measured as 0.16 and 0.30 eV, and one calculated as −0.54 eV as 0.15 eV. HSE06, which hadn't been chosen beforehand, did better on the same five, with 0.37 eV in a value and 0.16 eV in a change. The barrier for electrons did worse than predicting no change, with a mean error of 1.2 eV on six junctions, whose values were derived from valence offsets and gaps, or from tunnelling fits that their authors call underestimates (Kim et al., 2017 and 2019; Cho et al., 2021). Alloys and the gaps are unchecked.", "properties": {"barrier for holes": {"bar": "missed, with too few cases, an error in a change of 0.43 eV, against a bar of 0.35 and 0.73 for predicting no change, and an error in a value of 0.58 eV, against a bar of 0.17", "least_change_taken_as_resolved": "0.75 eV"}}, "failed": {"barrier for electrons": "an error in a change of 0.83 eV, against a bar of 0.13 and 0.27 for predicting no change"}}, "warnings": "An alloy is one small ordered cell, the interfaces are undoped, and the atoms don't vibrate. Whether a layer could be grown, or would relax its strain, separate or take another structure, is untested. Each bulk layer keeps a centre of inversion, so a ferroelectric is calculated unpolarised. The superlattice's free planes can polarise. In five junctions with a titanate, barring their moves in the plane changed the r²SCAN line-up by up to 0.05 eV. Relaxed in the DFT code's r²SCAN, eleven alloys' lattice constants lay from 0.1% below to 0.8% above the interpolated ones, so an alloy's strains can be out by that much. Two B cations in equal amounts are in rock-salt order, whose gap may be far from a random alloy's. The layers share an AO plane at one interface and a BO₂ plane at the other, and the barriers are the mean of the two. Those planes leave no charge even where the cations' valences differ, so any electron gas is left out.", "definitions": "The barrier for electrons is the second layer's conduction edge less the first's, and that for holes is the first's valence edge less the second's. Of the four methods, the last is the result, and the only one that the check against measurements speaks of. The substrate only sets the lattice in the plane. Strain is positive under tension, against a lattice that in an alloy is interpolated linearly between calculated ones.", "barriers_from_the_first_layer_into_the_second_eV": {"r²SCAN": {"electrons": -0.293, "holes": 0.567}, "HSE06": {"electrons": -0.493, "holes": 0.826}, "dielectric-dependent hybrid": {"electrons": -0.346, "holes": 0.86}, "that hybrid with spin–orbit coupling": {"electrons": -0.349, "holes": 0.87}}, "calculated_alignment": "staggered (type II)", "layers": [{"material": "Sr₀.₅Pb₀.₅TiO₃", "is_an_ordered_model_of_an_alloy": true, "strains_along_the_cell_vectors_in_the_plane_percent": [1.86, 1.86], "principal_strains_in_the_plane_percent": [1.86, 1.86], "strain_along_the_growth_percent": -1.31, "mean_bonds_A": {"Ti–O": 1.98}, "mean_B_O_B_angles_degrees": {"in the plane": 173.8, "across the plane": 171.4}, "electronic_permittivity_r2scan": 6.56, "share_of_exact_exchange": 0.152, "orbitals_of_the_edges_r2scan": {"valence": {"O 2p": 0.749, "Pb 6s": 0.247}, "conduction": {"O 2p": 0.006, "Ti 3d": 0.993}}, "gap_eV": {"r²SCAN": 1.863, "HSE06": 2.689, "dielectric-dependent hybrid": 2.648, "that hybrid with spin–orbit coupling": 2.62}, "structure_before_relaxing_A": {"symbols": ["O", "O", "O", "O", "O", "O", "O", "O", "O", "O", "O", "O", "Ti", "Ti", "Ti", "Ti", "Sr", "Pb", "Sr", "Pb"], "cell": [[5.647, 0.0, 0.0], [0.0, 5.647, 0.0], [0.0, 0.0, 7.753884]], "positions": [[1.270575, 1.552925, -0.193857], [4.094075, 1.270575, 0.193857], [1.552925, 4.376425, -0.193857], [4.376425, 4.094075, 0.193857], [0.282336, 0.0, 1.938471], [2.541164, 2.8235, 1.938471], [1.270575, 1.552925, 4.070799], [4.094075, 1.270575, 3.683085], [1.552925, 4.376425, 4.070799], [4.376425, 4.094075, 3.683085], [-0.282336, 0.0, 5.815413], [3.105836, 2.8235, 5.815413], [0.0, 0.0, 0.0], [2.8235, 2.8235, 0.0], [0.0, 0.0, 3.876942], [2.8235, 2.8235, 3.876942], [2.8235, 0.0, 1.938471], [0.0, 2.8235, 1.938471], [2.8235, 0.0, 5.815413], [0.0, 2.8235, 5.815413]]}, "structure_after_relaxing_A": {"symbols": ["O", "O", "O", "O", "O", "O", "O", "O", "O", "O", "O", "O", "Ti", "Ti", "Ti", "Ti", "Sr", "Pb", "Sr", "Pb"], "cell": [[5.647, 0.0, 0.0], [0.0, 5.647, 0.0], [0.0, 0.0, 7.73768]], "positions": [[1.425708, 1.397752, 7.625002], [4.217748, 1.394196, 0.100249], [1.429252, 4.252804, 7.637431], [4.221292, 4.249248, 0.112678], [0.152898, 0.008282, 1.93442], [2.685787, 2.814445, 1.93442], [1.425708, 1.397752, 3.981518], [4.217748, 1.394196, 3.768591], [1.429252, 4.252804, 3.969089], [4.221292, 4.249248, 3.756162], [5.494102, -0.008282, 5.80326], [2.961213, 2.832555, 5.80326], [0.0, 0.0, 0.0], [2.8235, 2.8235, 0.0], [0.0, 0.0, 3.86884], [2.8235, 2.8235, 3.86884], [2.80953, 0.000992, 1.93442], [-0.038813, 2.825073, 1.93442], [2.83747, -0.000992, 5.80326], [0.038813, 2.821927, 5.80326]]}}, {"material": "NaNbO₃", "is_an_ordered_model_of_an_alloy": false, "strains_along_the_cell_vectors_in_the_plane_percent": [2.82, 2.82], "principal_strains_in_the_plane_percent": [2.82, 2.82], "strain_along_the_growth_percent": -0.61, "mean_bonds_A": {"Nb–O": 2.0}, "mean_B_O_B_angles_degrees": {"in the plane": 164.5, "across the plane": 156.9}, "electronic_permittivity_r2scan": 5.62, "share_of_exact_exchange": 0.178, "orbitals_of_the_edges_r2scan": {"valence": {"O 2p": 0.999}, "conduction": {"O 2p": 0.034, "Nb 4d": 0.963}}, "gap_eV": {"r²SCAN": 2.137, "HSE06": 3.021, "dielectric-dependent hybrid": 3.163, "that hybrid with spin–orbit coupling": 3.141}, "structure_before_relaxing_A": {"symbols": ["O", "O", "O", "O", "O", "O", "O", "O", "O", "O", "O", "O", "Nb", "Nb", "Nb", "Nb", "Na", "Na", "Na", "Na"], "cell": [[5.647, 0.0, 0.0], [0.0, 5.647, 0.0], [0.0, 0.0, 7.638375]], "positions": [[1.270575, 1.552925, -0.190956], [4.094075, 1.270575, 0.190956], [1.552925, 4.376425, -0.190956], [4.376425, 4.094075, 0.190956], [0.282355, 0.0, 1.909594], [2.541145, 2.8235, 1.909594], [1.270575, 1.552925, 4.010143], [4.094075, 1.270575, 3.628231], [1.552925, 4.376425, 4.010143], [4.376425, 4.094075, 3.628231], [-0.282355, 0.0, 5.728781], [3.105855, 2.8235, 5.728781], [0.0, 0.0, 0.0], [2.8235, 2.8235, 0.0], [0.0, 0.0, 3.819187], [2.8235, 2.8235, 3.819187], [2.8235, 0.0, 1.909594], [0.0, 2.8235, 1.909594], [2.8235, 0.0, 5.728781], [0.0, 2.8235, 5.728781]]}, "structure_after_relaxing_A": {"symbols": ["O", "O", "O", "O", "O", "O", "O", "O", "O", "O", "O", "O", "Nb", "Nb", "Nb", "Nb", "Na", "Na", "Na", "Na"], "cell": [[5.647, 0.0, 0.0], [0.0, 5.647, 0.0], [0.0, 0.0, 7.719889]], "positions": [[1.414494, 1.409051, 7.44773], [4.237994, 1.414449, 0.27216], [1.409006, 4.232551, 7.44773], [4.232506, 4.237949, 0.27216], [0.394937, -0.00123, 1.929972], [2.428563, 2.82227, 1.929972], [1.414494, 1.409051, 4.132104], [4.237994, 1.414449, 3.587785], [1.409006, 4.232551, 4.132104], [4.232506, 4.237949, 3.587785], [5.252063, 0.00123, 5.789917], [3.218437, 2.82473, 5.789917], [-0.0, -0.0, -0.0], [2.8235, 2.8235, -0.0], [0.0, -0.0, 3.859945], [2.8235, 2.8235, 3.859945], [2.867998, 0.002598, 1.929972], [-0.044498, 2.826098, 1.929972], [2.779002, -0.002598, 5.789917], [0.044498, 2.820902, 5.789917]]}}], "superlattice": {"thicknesses_A": {"NaNbO₃": 21.2, "Sr₀.₅Pb₀.₅TiO₃": 25.1}, "atoms_held": [1, 3, 6, 8, 11, 14, 17, 20, 23, 26, 29, 31, 34, 36, 39, 42, 45, 48, 51, 53, 56, 59, 63, 66, 70, 73, 76, 79, 82, 85, 89, 92, 95, 98, 102, 105, 108, 111, 115, 118], "structure_before_relaxing_A": {"symbols": ["O", "O", "O", "O", "O", "O", "O", "O", "O", "O", "O", "O", "O", "O", "O", "O", "O", "O", "O", "O", "O", "O", "O", "O", "O", "O", "O", "O", "O", "O", "O", "O", "O", "Nb", "Nb", "Nb", "Nb", "Nb", "Nb", "Nb", "Nb", "Nb", "Nb", "Nb", "Na", "Na", "Na", "Na", "Na", "Na", "Na", "Na", "Na", "Na", "Na", "O", "O", "O", "O", "O", "O", "O", "O", "O", "O", "O", "O", "O", "O", "O", "O", "O", "O", "O", "O", "O", "O", "O", "O", "O", "O", "O", "O", "O", "O", "O", "O", "O", "O", "O", "O", "O", "O", "O", "Ti", "Ti", "Ti", "Ti", "Ti", "Ti", "Ti", "Ti", "Ti", "Ti", "Ti", "Ti", "Ti", "Sr", "Sr", "Sr", "Pb", "Pb", "Pb", "Sr", "Sr", "Sr", "Sr", "Pb", "Pb", "Pb"], "cell": [[5.647, 0.0, 0.0], [0.0, 5.647, 0.0], [0.0, 0.0, 46.377155]], "positions": [[1.414494, 1.409051, 46.104996], [1.414494, 1.409051, 7.44773], [1.414494, 1.409051, 15.167619], [4.237994, 1.414449, 7.992049], [4.237994, 1.414449, 15.711938], [1.409006, 4.232551, 46.104996], [1.409006, 4.232551, 7.44773], [1.409006, 4.232551, 15.167619], [4.232506, 4.237949, 7.992049], [4.232506, 4.237949, 15.711938], [0.394937, 5.64577, 1.929972], [0.394937, 5.64577, 9.649861], [0.394937, 5.64577, 17.36975], [2.428563, 2.82227, 1.929972], [2.428563, 2.82227, 9.649861], [2.428563, 2.82227, 17.36975], [1.414494, 1.409051, 4.132104], [1.414494, 1.409051, 11.851993], [1.414494, 1.409051, 19.571882], [4.237994, 1.414449, 3.587785], [4.237994, 1.414449, 11.307674], [4.237994, 1.414449, 19.027563], [1.409006, 4.232551, 4.132104], [1.409006, 4.232551, 11.851993], [1.409006, 4.232551, 19.571882], [4.232506, 4.237949, 3.587785], [4.232506, 4.237949, 11.307674], [4.232506, 4.237949, 19.027563], [5.252063, 0.00123, 5.789917], [5.252063, 0.00123, 13.509806], [3.218437, 2.82473, 5.789917], [3.218437, 2.82473, 13.509806], [3.218437, 2.82473, 21.229695], [0.0, 0.0, -0.0], [0.0, 0.0, 7.719889], [0.0, 0.0, 15.439778], [2.8235, 2.8235, 7.719889], [2.8235, 2.8235, 15.439778], [0.0, 0.0, 3.859945], [0.0, 0.0, 11.579834], [0.0, 0.0, 19.299723], [2.8235, 2.8235, 3.859945], [2.8235, 2.8235, 11.579834], [2.8235, 2.8235, 19.299723], [2.867998, 0.002598, 1.929972], [2.867998, 0.002598, 9.649861], [2.867998, 0.002598, 17.36975], [5.602502, 2.826098, 1.929972], [5.602502, 2.826098, 9.649861], [5.602502, 2.826098, 17.36975], [2.779002, 5.644402, 5.789917], [2.779002, 5.644402, 13.509806], [0.044498, 2.820902, 5.789917], [0.044498, 2.820902, 13.509806], [0.044498, 2.820902, 21.229695], [1.425708, 1.397752, 23.051437], [1.425708, 1.397752, 30.789117], [1.425708, 1.397752, 38.526797], [4.217748, 1.394196, 23.264364], [4.217748, 1.394196, 31.002044], [4.217748, 1.394196, 38.739724], [4.217748, 1.394196, 0.100249], [1.429252, 4.252804, 23.063866], [1.429252, 4.252804, 30.801546], [1.429252, 4.252804, 38.539226], [4.221292, 4.249248, 23.276793], [4.221292, 4.249248, 31.014473], [4.221292, 4.249248, 38.752153], [4.221292, 4.249248, 0.112678], [0.152898, 0.008282, 25.098535], [0.152898, 0.008282, 32.836215], [0.152898, 0.008282, 40.573895], [2.685787, 2.814445, 25.098535], [2.685787, 2.814445, 32.836215], [2.685787, 2.814445, 40.573895], [1.425708, 1.397752, 27.145633], [1.425708, 1.397752, 34.883313], [1.425708, 1.397752, 42.620993], [4.217748, 1.394196, 26.932706], [4.217748, 1.394196, 34.670386], [4.217748, 1.394196, 42.408066], [1.429252, 4.252804, 27.133204], [1.429252, 4.252804, 34.870884], [1.429252, 4.252804, 42.608564], [4.221292, 4.249248, 26.920277], [4.221292, 4.249248, 34.657957], [4.221292, 4.249248, 42.395637], [5.494102, 5.638718, 21.229695], [5.494102, 5.638718, 28.967375], [5.494102, 5.638718, 36.705055], [5.494102, 5.638718, 44.442735], [2.961213, 2.832555, 28.967375], [2.961213, 2.832555, 36.705055], [2.961213, 2.832555, 44.442735], [-0.0, 0.0, 23.164115], [-0.0, 0.0, 30.901795], [-0.0, 0.0, 38.639475], [2.8235, 2.8235, 23.164115], [2.8235, 2.8235, 30.901795], [2.8235, 2.8235, 38.639475], [2.8235, 2.8235, 0.0], [-0.0, 0.0, 27.032955], [-0.0, 0.0, 34.770635], [-0.0, 0.0, 42.508315], [2.8235, 2.8235, 27.032955], [2.8235, 2.8235, 34.770635], [2.8235, 2.8235, 42.508315], [2.80953, 0.000992, 25.098535], [2.80953, 0.000992, 32.836215], [2.80953, 0.000992, 40.573895], [5.608187, 2.825073, 25.098535], [5.608187, 2.825073, 32.836215], [5.608187, 2.825073, 40.573895], [2.83747, 5.646008, 21.229695], [2.83747, 5.646008, 28.967375], [2.83747, 5.646008, 36.705055], [2.83747, 5.646008, 44.442735], [0.038813, 2.821927, 28.967375], [0.038813, 2.821927, 36.705055], [0.038813, 2.821927, 44.442735]]}, "structure_after_relaxing_A": {"symbols": ["O", "O", "O", "O", "O", "O", "O", "O", "O", "O", "O", "O", "O", "O", "O", "O", "O", "O", "O", "O", "O", "O", "O", "O", "O", "O", "O", "O", "O", "O", "O", "O", "O", "Nb", "Nb", "Nb", "Nb", "Nb", "Nb", "Nb", "Nb", "Nb", "Nb", "Nb", "Na", "Na", "Na", "Na", "Na", "Na", "Na", "Na", "Na", "Na", "Na", "O", "O", "O", "O", "O", "O", "O", "O", "O", "O", "O", "O", "O", "O", "O", "O", "O", "O", "O", "O", "O", "O", "O", "O", "O", "O", "O", "O", "O", "O", "O", "O", "O", "O", "O", "O", "O", "O", "O", "Ti", "Ti", "Ti", "Ti", "Ti", "Ti", "Ti", "Ti", "Ti", "Ti", "Ti", "Ti", "Ti", "Sr", "Sr", "Sr", "Pb", "Pb", "Pb", "Sr", "Sr", "Sr", "Sr", "Pb", "Pb", "Pb"], "cell": [[5.647, 0.0, 0.0], [0.0, 5.647, 0.0], [0.0, 0.0, 46.377155]], "positions": [[1.47988, 1.429594, 46.166715], [1.414494, 1.409051, 7.44773], [1.272021, 1.579837, 15.187168], [4.237994, 1.414449, 7.992049], [4.048728, 1.247362, 15.703504], [1.379092, 4.271501, 46.227623], [1.409006, 4.232551, 7.44773], [1.551477, 4.401136, 15.161406], [4.232506, 4.237949, 7.992049], [4.429351, 4.069084, 15.681353], [0.334379, 5.805648, 1.969987], [0.394937, 5.64577, 9.649861], [0.361254, 5.711103, 17.352039], [2.503645, 2.907422, 1.948086], [2.428563, 2.82227, 9.649861], [2.507951, 2.953601, 17.34407], [1.238619, 1.595914, 4.139847], [1.414494, 1.409051, 11.851993], [1.613214, 1.290665, 19.447647], [4.013145, 1.212157, 3.627146], [4.237994, 1.414449, 11.307674], [4.402905, 1.606598, 19.086236], [1.569596, 4.423347, 4.111218], [1.409006, 4.232551, 11.851993], [1.302727, 4.142017, 19.534501], [4.453728, 4.048181, 3.606037], [4.232506, 4.237949, 11.307674], [4.080778, 4.471352, 19.123741], [5.246786, 0.012715, 5.794732], [5.252063, 0.00123, 13.509806], [3.203763, 2.850985, 5.793338], [3.218437, 2.82473, 13.509806], [3.100692, 2.861704, 21.22052], [0.002916, -0.123421, 0.086693], [0.0, 0.0, 7.719889], [0.015737, -0.194728, 15.431388], [2.8235, 2.8235, 7.719889], [2.811863, 2.631958, 15.435004], [0.013178, -0.210326, 3.894627], [0.0, 0.0, 11.579834], [-0.148722, 0.057306, 19.271873], [2.788308, 2.603182, 3.847086], [2.8235, 2.8235, 11.579834], [2.672446, 2.838493, 19.325324], [2.808741, -0.29595, 1.992875], [2.867998, 0.002598, 9.649861], [2.755492, -0.195519, 17.299105], [5.637557, 2.5612, 1.980057], [5.602502, 2.826098, 9.649861], [5.618525, 2.644976, 17.282053], [2.81958, 5.548083, 5.846927], [2.779002, 5.644402, 13.509806], [-0.011247, 2.727168, 5.856664], [0.044498, 2.820902, 13.509806], [-0.151764, 2.770858, 21.44485], [1.468532, 1.445722, 23.039399], [1.425708, 1.397752, 30.789117], [1.404328, 1.484115, 38.535736], [4.242861, 1.398812, 23.306309], [4.217748, 1.394196, 31.002044], [4.17808, 1.42357, 38.756433], [4.266227, 1.532123, 0.154057], [1.45617, 4.279716, 23.038018], [1.429252, 4.252804, 30.801546], [1.438317, 4.338609, 38.542249], [4.247907, 4.313147, 23.252994], [4.221292, 4.249248, 31.014473], [4.240151, 4.292658, 38.741792], [4.184281, 4.364322, 0.190853], [0.175526, 0.094346, 25.099573], [0.152898, 0.008282, 32.836215], [0.158734, 0.130813, 40.586548], [2.764576, 2.885494, 25.087719], [2.685787, 2.814445, 32.836215], [2.669063, 2.884952, 40.583132], [1.476115, 1.432959, 27.143253], [1.425708, 1.397752, 34.883313], [1.438678, 1.47112, 42.652924], [4.239012, 1.485262, 26.917117], [4.217748, 1.394196, 34.670386], [4.205411, 1.466948, 42.39968], [1.426261, 4.298685, 27.13537], [1.429252, 4.252804, 34.870884], [1.419602, 4.334237, 42.622962], [4.213655, 4.344789, 26.945489], [4.221292, 4.249248, 34.657957], [4.215376, 4.331991, 42.410364], [5.472362, 5.755368, 21.206803], [5.496042, 5.739948, 28.964318], [5.494102, 5.638718, 36.705055], [5.439818, 5.780599, 44.455709], [2.987912, 2.852755, 28.968644], [2.961213, 2.832555, 36.705055], [3.004973, 2.913088, 44.46285], [-0.131797, -0.035044, 23.18565], [0.0, 0.0, 30.901795], [-0.00383, -0.139784, 38.631298], [2.65158, 2.821172, 23.162959], [2.8235, 2.8235, 30.901795], [2.82784, 2.717837, 38.662382], [2.824991, 2.678948, 0.065748], [-0.022154, -0.144706, 27.027553], [0.0, 0.0, 34.770635], [-0.007719, -0.160435, 42.5009], [2.764611, 2.731642, 27.037192], [2.8235, 2.8235, 34.770635], [2.834571, 2.720807, 42.549489], [2.744815, -0.052609, 25.103555], [2.80953, 0.000992, 32.836215], [2.804838, -0.103148, 40.579826], [5.430626, 2.6523, 25.067422], [5.608187, 2.825073, 32.836215], [5.659078, 2.585915, 40.574035], [2.754466, 5.627494, 21.333037], [2.823116, 5.587526, 28.979378], [2.83747, 5.646008, 36.705055], [2.836173, 5.543618, 44.454267], [-0.038196, 2.665202, 28.970151], [0.038813, 2.821927, 36.705055], [0.015, 2.607323, 44.44362]]}}, "run_times": ["r²SCAN relaxation of a strained layer in the DFT code, 4 runs (20 atoms): 26 to 49 s each on 16 vCPUs (AMD EPYC, Intel Xeon).", "r²SCAN bands and permittivity of a strained layer in the DFT code, 2 runs (20 atoms): 78 to 87 s each on 16 vCPUs (AMD EPYC, Intel Xeon).", "r²SCAN, HSE06, dielectric-dependent hybrid and spin–orbit levels of a strained layer in the DFT code, 2 runs (20 atoms): 132 to 135 s each on 16 vCPUs (AMD EPYC, Intel Xeon).", "r²SCAN relaxation of the superlattice (120 atoms): 383 s on 16 vCPUs (AMD EPYC)."]}